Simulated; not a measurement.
{"formula": "ZnMn2O4", "space_group": "I4_1/amd", "property": "the optical frequencies, with the atoms that move in each", "method": {"name": "lattice dynamics at Γ, starting from the crystal as relaxed in revPBE+D3", "program": "our DFT code", "run_in": "revPBE+D3", "as_run": ["Our DFT code calculated the vibrations at Γ by perturbation theory in revPBE+D3, for the relaxed crystal, in its magnetic order and averaged over that order's domains."], "in_general": "The harmonic frequencies at the zone centre of the primitive cell are calculated in the ground state's own method and magnetic order, for a metal or an insulator. They leave out the longitudinal shift, anharmonicity and the rest of the zone, so they can't show that a crystal is stable. Against 15 or more crystals' measurements, r²SCAN's and HSE06's highest frequency was typically 2 or 3% off, more if soft. Our DFT code gives the force constants, or VASP the forces on displaced atoms, from which our own scripts take them. The scripts impose the crystal's symmetry and the acoustic sum rule, and find the modes."}, "notes": ["Our DFT code calculated the vibrations at Γ by perturbation theory in revPBE+D3, for the relaxed crystal, in its magnetic order and averaged over that order's domains."], "structure": {"origin_choice": 2, "cell": {"a": 5.716, "c": 9.374}, "sites": [["Zn", "4a", 0, 0.75, 0.125], ["Mn", "8d", 0, 0, 0.5], ["O", "16h", 0, 0.024, 0.2548]], "relaxed_in": "revPBE+D3", "starting_structure": "a measured one from the Crystallography Open Database"}, "values": {"lowest_optical_vibration_at_Γ_in_cm⁻¹": 116, "highest_vibration_at_Γ_without_the_longitudinal_shift_in_cm⁻¹": 648}, "notes_on_the_results": {"notes": ["Optical vibrations at Γ in cm⁻¹, each with the element that has the largest share of its kinetic energy: 116 (×2, 68% Mn), 144 (×2, 69% Mn), 157 (51% Zn), 159 (×2, 88% Zn), 160 (82% Zn), 183 (98% Mn), 212 (84% Mn), 226 (×2, 47% O), 254 (90% Mn), 254 (71% O), 274 (×2, 92% O), 286 (100% O), 333 (84% O), 342 (×2, 63% O), 345 (58% Mn), 353 (64% Mn), 377 (100% O), 391 (100% O), 418 (69% O), 452 (84% O), 473 (×2, 97% O), 478 (×2, 67% O), 505 (90% O), 562 (×2, 100% O), 582 (80% O), 587 (×2, 72% O), 607 (98% O), 639 (86% O), 648 (100% O). In a polar crystal these are the transverse frequencies.", "Each element's frequency in cm⁻¹, if one of its atoms moved in every primitive cell, all in step, with the other atoms held, as a root mean square over sites and directions: Zn 194, Mn 291 and O 445. The root mean square of all the frequencies at Γ, with the three acoustic ones as zero, is 378 cm⁻¹."]}, "run_times": {"this_calculation": ["Our DFT code, revPBE+D3 DFPT Γ-point phonons with their ground state (14 atoms, 144 k-points, spin-polarised): 4.5 min on 16 vCPUs (AMD EPYC)."]}}